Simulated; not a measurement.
{"formula": "ZnSnP2", "space_group": "I-42d", "property": "the optical frequencies, with the atoms that move in each", "method": {"name": "lattice dynamics at Γ, starting from the crystal as relaxed in PBEsol", "program": "our DFT code", "run_in": "PBEsol", "as_run": ["Our DFT code calculated the vibrations at Γ by perturbation theory in PBEsol, for the relaxed crystal."], "in_general": "The harmonic frequencies at the zone centre of the primitive cell are calculated in the ground state's own method and magnetic order, for a metal or an insulator. They leave out the longitudinal shift, anharmonicity and the rest of the zone, so they can't show that a crystal is stable. Against 15 or more crystals' measurements, r²SCAN's and HSE06's highest frequency was typically 2 or 3% off, more if soft. Our DFT code gives the force constants, or VASP the forces on displaced atoms, from which our own scripts take them. The scripts impose the crystal's symmetry and the acoustic sum rule, and find the modes."}, "notes": ["Our DFT code calculated the vibrations at Γ by perturbation theory in PBEsol, for the relaxed crystal."], "values": {"lowest_optical_vibration_at_Γ_in_cm⁻¹": 80, "highest_vibration_at_Γ_without_the_longitudinal_shift_in_cm⁻¹": 350}, "structure": {"cell": {"a": 5.621, "c": 11.281}, "sites": [["Zn", "4a", 0, 0, 0], ["Sn", "4b", 0, 0, 0.5], ["P", "8d", 0.2256, 0.25, 0.125]], "relaxed_in": "PBEsol", "starting_structure": "a calculated one from the Materials Project"}, "notes_on_the_results": {"notes": ["Optical vibrations at Γ in cm⁻¹, each with the element that has the largest share of its kinetic energy: 80 (×2, 48% Sn), 97 (51% Zn), 101 (50% Sn), 111 (×2, 46% Zn), 174 (×2, 67% Zn), 201 (56% Zn), 299 (100% P), 301 (100% P), 315 (×2, 76% P), 317 (74% P), 324 (×2, 81% P), 329 (×2, 85% P), 330 (100% P), 348 (88% P), 350 (88% P). In a polar crystal these are the transverse frequencies.", "Each element's frequency in cm⁻¹, if one of its atoms moved in every primitive cell, all in step, with the other atoms held, as a root mean square over sites and directions: Zn 170, Sn 160 and P 301. The root mean square of all the frequencies at Γ, with the three acoustic ones as zero, is 243 cm⁻¹."]}, "run_times": {"this_calculation": ["Our DFT code, PBEsol DFPT Γ-point phonons with their ground state (8 atoms, 200 k-points): 25 s on 16 vCPUs (AMD EPYC)."]}}